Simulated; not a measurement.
{"material": "amorphous Hf₀.₇Ge₀.₃O₂ on 4H-SiC", "family": "amorphous insulators on GaN and silicon carbide", "design": {"channel": "4H-SiC", "host": "Hf", "guest": "Ge", "share": 0.3, "nitrogen": 0}, "what": "one periodic stack of amorphous Hf₀.₇Ge₀.₃O₂ and 4H-SiC(0001), with two interfaces", "formula": "Hf23C120Ge10H24O78Si120", "method": "Quenched from the melt with the learned potential PET-MAD, and partly relaxed in r²SCAN with the channel's inner planes held. The barriers use this stack's line-up, HSE06 edges for the channel, and dielectric-dependent PBE0 edges for the vibrating glass. The channel is two mirrored halves, whose backs are capped with hydrogen and face each other across a gap.", "check_against_measurements": {"summary": "Barriers for holes were compared with 18 photoemission values from three groups, mostly of simple oxides on GaN. A change of insulator within one group's values was 0.63 eV off, against 1.03 eV for predicting no change, but among the metal oxides alone it was hardly better than predicting no change. Barriers for electrons failed the same check (1.6 eV off, no better than no change), and oxynitrides, the interface's own dipole and the other properties are unchecked.", "properties": {"barrier for holes": {"bar": "missed, with an error in a change of 0.63 eV, where 0.5 was allowed and predicting no change gives 1.03", "least_change_taken_as_resolved": "0.65 eV"}}, "failed": {"barrier for electrons": "an error in a change of 1.63 eV, against a bar of 0.50 and 1.60 for predicting no change"}}, "known_limit": "Against 12 measured cases on GaN and SiC, ten of this method's conduction edges were within about 0.8 eV, as often high as low. MgO's was about 3 eV too low, and that of an oxide of Al and Ti 1.5 eV too high. So a change in the barrier for electrons between insulators was no better than predicting none.", "caveats": ["By our own rule, a cell is partly crystallised if its cations' strongest Bragg peak is over half a perfect crystal's. Glassy ones have 0.15 to 0.4 of it, and some lie between.", "The hybrid's gaps of these glasses can miss those of real films by about 2 eV either way. Silica's is 9.9 eV against a measured 8.9 (Afanas'ev and Stesmans, 2000), and MgO's barriers on GaN are 2.3 eV for holes and 0.1 for electrons, against a measured 1.2 and 2.8 (Supardan and colleagues, 2019)."], "against_photoemission": "This very pair wasn't compared. In the check's HfO₂ on 4H-SiC, the insulator's conduction edge over the channel's valence edge is 0.23 eV above one group's measured value, and the barrier for holes is 0.57 eV above one group's measured value. This design may miss by another amount.", "quench_ps": 13.8, "partly_crystallised": false, "strongest_bragg_peak_of_the_cations": 0.255, "barriers_ev": {"electrons": 0.711, "holes": 2.207}, "r2scan_gap_at_one_k_point_ev": 3.018, "largest_force_left_ev_angstrom": 0.101, "structure_from_learned_potential": {"lattice_angstrom": [[9.228, 5.328, 0.0], [-9.228, 5.328, 0.0], [0.0, 0.0, 43.892]], "sites_fractional": [["Si", 0.9979, 0.5004, 0.6241], ["Si", 0.1666, 0.8349, 0.6234], ["Si", 0.9953, 0.0003, 0.6238], ["Si", 0.166, 0.339, 0.6262], ["Si", 0.3318, 0.6662, 0.6233], ["Si", 0.3345, 0.1668, 0.6252], ["Si", 0.496, 0.498, 0.6257], ["Si", 0.6635, 0.8375, 0.6256], ["Si", 0.498, 0.0001, 0.6237], ["Si", 0.6639, 0.3333, 0.6236], ["Si", 0.8314, 0.6639, 0.6241], ["Si", 0.8329, 0.1691, 0.6244], ["C", 0.1648, 0.6662, 0.6099], ["C", 0.3328, 0.0009, 0.6095], ["C", 0.166, 0.1691, 0.6122], ["C", 0.3325, 0.5002, 0.6101], ["C", 0.4977, 0.8336, 0.6099], ["C", 0.4984, 0.3343, 0.61], ["C", 0.6644, 0.6678, 0.612], ["C", 0.8303, 0.0009, 0.6098], ["C", 0.665, 0.1669, 0.6101], ["C", 0.8316, 0.4989, 0.6097], ["C", 0.9974, 0.8334, 0.6099], ["C", 0.9995, 0.3351, 0.6102], ["Si", 0.1663, 0.6664, 0.5669], ["Si", 0.3334, 0.0004, 0.5669], ["Si", 0.1667, 0.1675, 0.5679], ["Si", 0.3332, 0.4997, 0.5672], ["Si", 0.4998, 0.8334, 0.5669], ["Si", 0.4995, 0.3335, 0.5671], ["Si", 0.666, 0.6669, 0.5678], ["Si", 0.8325, 0.9999, 0.567], ["Si", 0.6663, 0.1666, 0.567], ["Si", 0.8331, 0.4997, 0.5668], ["Si", 0.9993, 0.8334, 0.567], ["Si", 0.0001, 0.3336, 0.5672], ["C", 0.1667, 0.5, 0.5528], ["C", 0.3333, 0.8333, 0.5528], ["C", 0.1667, 1.0, 0.5528], ["C", 0.3333, 0.3333, 0.5528], ["C", 0.5, 0.6667, 0.5528], ["C", 0.5, 0.1667, 0.5528], ["C", 0.6667, 0.5, 0.5528], ["C", 0.8333, 0.8333, 0.5528], ["C", 0.6667, 1.0, 0.5528], ["C", 0.8333, 0.3333, 0.5528], ["C", 0.0, 0.6667, 0.5528], ["C", 0.0, 0.1667, 0.5528], ["Si", 0.1667, 0.5, 0.5096], ["Si", 0.3333, 0.8333, 0.5096], ["Si", 0.1667, 1.0, 0.5096], ["Si", 0.3333, 0.3333, 0.5096], ["Si", 0.5, 0.6667, 0.5096], ["Si", 0.5, 0.1667, 0.5096], ["Si", 0.6667, 0.5, 0.5096], ["Si", 0.8333, 0.8333, 0.5096], ["Si", 0.6667, 1.0, 0.5096], ["Si", 0.8333, 0.3333, 0.5096], ["Si", 0.0, 0.6667, 0.5096], ["Si", 0.0, 0.1667, 0.5096], ["C", 0.1667, 0.6667, 0.4953], ["C", 0.3333, 0.0, 0.4953], ["C", 0.1667, 0.1667, 0.4953], ["C", 0.3333, 0.5, 0.4953], ["C", 0.5, 0.8333, 0.4953], ["C", 0.5, 0.3333, 0.4953], ["C", 0.6667, 0.6667, 0.4953], ["C", 0.8333, 0.0, 0.4953], ["C", 0.6667, 0.1667, 0.4953], ["C", 0.8333, 0.5, 0.4953], ["C", 0.0, 0.8333, 0.4953], ["C", 0.0, 0.3333, 0.4953], ["Si", 0.1667, 0.6667, 0.4522], ["Si", 0.3333, 0.0, 0.4522], ["Si", 0.1667, 0.1667, 0.4522], ["Si", 0.3333, 0.5, 0.4522], ["Si", 0.5, 0.8333, 0.4522], ["Si", 0.5, 0.3333, 0.4522], ["Si", 0.6667, 0.6667, 0.4522], ["Si", 0.8333, 0.0, 0.4522], ["Si", 0.6667, 0.1667, 0.4522], ["Si", 0.8333, 0.5, 0.4522], ["Si", 0.0, 0.8333, 0.4522], ["Si", 0.0, 0.3333, 0.4522], ["C", 1.0, 0.5, 0.438], ["C", 0.1667, 0.8333, 0.438], ["C", 0.0, 0.0, 0.438], ["C", 0.1667, 0.3333, 0.438], ["C", 0.3333, 0.6667, 0.438], ["C", 0.3333, 0.1667, 0.438], ["C", 0.5, 0.5, 0.438], ["C", 0.6667, 0.8333, 0.438], ["C", 0.5, 1.0, 0.438], ["C", 0.6667, 0.3333, 0.438], ["C", 0.8333, 0.6667, 0.438], ["C", 0.8333, 0.1667, 0.438], ["Si", 1.0, 0.5, 0.3949], ["Si", 0.1667, 0.8333, 0.3949], ["Si", 0.0, 0.0, 0.3949], ["Si", 0.1667, 0.3333, 0.3949], ["Si", 0.3333, 0.6667, 0.3949], ["Si", 0.3333, 0.1667, 0.3949], ["Si", 0.5, 0.5, 0.3949], ["Si", 0.6667, 0.8333, 0.3949], ["Si", 0.5, 1.0, 0.3949], ["Si", 0.6667, 0.3333, 0.3949], ["Si", 0.8333, 0.6667, 0.3949], ["Si", 0.8333, 0.1667, 0.3949], ["C", 0.1667, 0.6667, 0.3805], ["C", 0.3333, 0.0, 0.3805], ["C", 0.1667, 0.1667, 0.3805], ["C", 0.3333, 0.5, 0.3805], ["C", 0.5, 0.8333, 0.3805], ["C", 0.5, 0.3333, 0.3805], ["C", 0.6667, 0.6667, 0.3805], ["C", 0.8333, 0.0, 0.3805], ["C", 0.6667, 0.1667, 0.3805], ["C", 0.8333, 0.5, 0.3805], ["C", 0.0, 0.8333, 0.3805], ["C", 0.0, 0.3333, 0.3805], ["H", 0.1667, 0.6667, 0.3561], ["H", 0.3333, 0.0, 0.3561], ["H", 0.1667, 0.1667, 0.3561], ["H", 0.3333, 0.5, 0.3561], ["H", 0.5, 0.8333, 0.3561], ["H", 0.5, 0.3333, 0.3561], ["H", 0.6667, 0.6667, 0.3561], ["H", 0.8333, 0.0, 0.3561], ["H", 0.6667, 0.1667, 0.3561], ["H", 0.8333, 0.5, 0.3561], ["H", 0.0, 0.8333, 0.3561], ["H", 0.0, 0.3333, 0.3561], ["Si", 0.0009, 0.5054, 0.9989], ["Si", 0.1687, 0.8357, 0.9993], ["Si", 0.0013, 0.0039, 0.9996], ["Si", 0.1632, 0.3335, 0.9983], ["Si", 0.3348, 0.6773, 0.9974], ["Si", 0.3349, 0.1722, 0.9997], ["Si", 0.4982, 0.5004, 0.0016], ["Si", 0.666, 0.8358, 0.0018], ["Si", 0.4996, 0.005, 0.9995], ["Si", 0.6652, 0.3334, 0.9999], ["Si", 0.8325, 0.6667, 0.0006], ["Si", 0.8359, 0.1703, 0.9991], ["C", 0.1681, 0.6702, 0.014], ["C", 0.3328, 0.0031, 0.014], ["C", 0.1672, 0.1697, 0.0141], ["C", 0.331, 0.5046, 0.0119], ["C", 0.5002, 0.8381, 0.0141], ["C", 0.5005, 0.3357, 0.0152], ["C", 0.6672, 0.6683, 0.0148], ["C", 0.8341, 0.0025, 0.0143], ["C", 0.6679, 0.168, 0.0135], ["C", 0.8324, 0.5013, 0.014], ["C", 0.0, 0.8347, 0.0128], ["C", 0.9999, 0.3374, 0.0137], ["Si", 0.1673, 0.6671, 0.0569], ["Si", 0.3331, 0.0004, 0.0571], ["Si", 0.1669, 0.1674, 0.057], ["Si", 0.332, 0.5007, 0.0564], ["Si", 0.4995, 0.8342, 0.0572], ["Si", 0.4999, 0.3334, 0.0576], ["Si", 0.6671, 0.6666, 0.0578], ["Si", 0.8337, 0.0009, 0.0573], ["Si", 0.6669, 0.1666, 0.057], ["Si", 0.8331, 0.5001, 0.0572], ["Si", 0.0003, 0.8336, 0.0569], ["Si", 0.0001, 0.3342, 0.0568], ["C", 0.1667, 0.5, 0.0716], ["C", 0.3333, 0.8333, 0.0716], ["C", 0.1667, 1.0, 0.0716], ["C", 0.3333, 0.3333, 0.0716], ["C", 0.5, 0.6667, 0.0716], ["C", 0.5, 0.1667, 0.0716], ["C", 0.6667, 0.5, 0.0716], ["C", 0.8333, 0.8333, 0.0716], ["C", 0.6667, 1.0, 0.0716], ["C", 0.8333, 0.3333, 0.0716], ["C", 0.0, 0.6667, 0.0716], ["C", 0.0, 0.1667, 0.0716], ["Si", 0.1667, 0.5, 0.1147], ["Si", 0.3333, 0.8333, 0.1147], ["Si", 0.1667, 1.0, 0.1147], ["Si", 0.3333, 0.3333, 0.1147], ["Si", 0.5, 0.6667, 0.1147], ["Si", 0.5, 0.1667, 0.1147], ["Si", 0.6667, 0.5, 0.1147], ["Si", 0.8333, 0.8333, 0.1147], ["Si", 0.6667, 1.0, 0.1147], ["Si", 0.8333, 0.3333, 0.1147], ["Si", 0.0, 0.6667, 0.1147], ["Si", 0.0, 0.1667, 0.1147], ["C", 0.1667, 0.6667, 0.1291], ["C", 0.3333, 0.0, 0.1291], ["C", 0.1667, 0.1667, 0.1291], ["C", 0.3333, 0.5, 0.1291], ["C", 0.5, 0.8333, 0.1291], ["C", 0.5, 0.3333, 0.1291], ["C", 0.6667, 0.6667, 0.1291], ["C", 0.8333, 0.0, 0.1291], ["C", 0.6667, 0.1667, 0.1291], ["C", 0.8333, 0.5, 0.1291], ["C", 0.0, 0.8333, 0.1291], ["C", 0.0, 0.3333, 0.1291], ["Si", 0.1667, 0.6667, 0.1721], ["Si", 0.3333, 0.0, 0.1721], ["Si", 0.1667, 0.1667, 0.1721], ["Si", 0.3333, 0.5, 0.1721], ["Si", 0.5, 0.8333, 0.1721], ["Si", 0.5, 0.3333, 0.1721], ["Si", 0.6667, 0.6667, 0.1721], ["Si", 0.8333, 0.0, 0.1721], ["Si", 0.6667, 0.1667, 0.1721], ["Si", 0.8333, 0.5, 0.1721], ["Si", 0.0, 0.8333, 0.1721], ["Si", 0.0, 0.3333, 0.1721], ["C", 1.0, 0.5, 0.1863], ["C", 0.1667, 0.8333, 0.1863], ["C", 0.0, 0.0, 0.1863], ["C", 0.1667, 0.3333, 0.1863], ["C", 0.3333, 0.6667, 0.1863], ["C", 0.3333, 0.1667, 0.1863], ["C", 0.5, 0.5, 0.1863], ["C", 0.6667, 0.8333, 0.1863], ["C", 0.5, 1.0, 0.1863], ["C", 0.6667, 0.3333, 0.1863], ["C", 0.8333, 0.6667, 0.1863], ["C", 0.8333, 0.1667, 0.1863], ["Si", 1.0, 0.5, 0.2295], ["Si", 0.1667, 0.8333, 0.2295], ["Si", 0.0, 0.0, 0.2295], ["Si", 0.1667, 0.3333, 0.2295], ["Si", 0.3333, 0.6667, 0.2295], ["Si", 0.3333, 0.1667, 0.2295], ["Si", 0.5, 0.5, 0.2295], ["Si", 0.6667, 0.8333, 0.2295], ["Si", 0.5, 1.0, 0.2295], ["Si", 0.6667, 0.3333, 0.2295], ["Si", 0.8333, 0.6667, 0.2295], ["Si", 0.8333, 0.1667, 0.2295], ["C", 0.1667, 0.6667, 0.2438], ["C", 0.3333, 0.0, 0.2438], ["C", 0.1667, 0.1667, 0.2438], ["C", 0.3333, 0.5, 0.2438], ["C", 0.5, 0.8333, 0.2438], ["C", 0.5, 0.3333, 0.2438], ["C", 0.6667, 0.6667, 0.2438], ["C", 0.8333, 0.0, 0.2438], ["C", 0.6667, 0.1667, 0.2438], ["C", 0.8333, 0.5, 0.2438], ["C", 0.0, 0.8333, 0.2438], ["C", 0.0, 0.3333, 0.2438], ["H", 0.1667, 0.6667, 0.2682], ["H", 0.3333, 0.0, 0.2682], ["H", 0.1667, 0.1667, 0.2682], ["H", 0.3333, 0.5, 0.2682], ["H", 0.5, 0.8333, 0.2682], ["H", 0.5, 0.3333, 0.2682], ["H", 0.6667, 0.6667, 0.2682], ["H", 0.8333, 0.0, 0.2682], ["H", 0.6667, 0.1667, 0.2682], ["H", 0.8333, 0.5, 0.2682], ["H", 0.0, 0.8333, 0.2682], ["H", 0.0, 0.3333, 0.2682], ["O", 0.9963, 0.5014, 0.6623], ["O", 0.8473, 0.167, 0.9616], ["Ge", 0.1747, 0.3588, 0.765], ["O", 0.369, 0.0684, 0.8157], ["Hf", 0.4498, 0.4645, 0.7069], ["O", 0.1439, 0.9438, 0.776], ["Hf", 0.217, 0.8386, 0.7437], ["O", 0.0009, 0.0119, 0.9623], ["O", 0.1995, 0.7434, 0.9094], ["Ge", 0.6452, 0.8518, 0.9268], ["Ge", 0.9816, 0.4928, 0.7585], ["Hf", 0.1572, 0.5083, 0.6924], ["O", 0.9369, 0.0248, 0.8257], ["O", 0.6768, 0.5341, 0.7147], ["O", 0.7035, 0.8717, 0.8615], ["O", 0.4289, 0.9815, 0.7195], ["O", 0.3754, 0.8825, 0.7747], ["Ge", 0.5499, 0.444, 0.8814], ["O", 0.1375, 0.1838, 0.7757], ["O", 0.352, 0.1863, 0.9629], ["O", 0.1414, 0.865, 0.8365], ["O", 0.515, 0.8848, 0.9107], ["O", 0.7654, 0.0717, 0.7878], ["O", 0.9078, 0.4942, 0.8997], ["Hf", 0.2336, 0.301, 0.8729], ["O", 0.3035, 0.4881, 0.7885], ["O", 0.8501, 0.8538, 0.7137], ["O", 0.0093, 0.3566, 0.7767], ["O", 0.9759, 0.9869, 0.6614], ["O", 0.6402, 0.4568, 0.9167], ["O", 0.645, 0.2032, 0.8935], ["O", 0.1626, 0.8381, 0.6601], ["O", 0.145, 0.9621, 0.7186], ["O", 0.532, 0.5117, 0.7587], ["Ge", 0.9945, 0.1571, 0.9437], ["O", 0.585, 0.1759, 0.7713], ["O", 0.0996, 0.3235, 0.8368], ["Ge", 0.1097, 0.4828, 0.8552], ["O", 0.1187, 0.6587, 0.7694], ["O", 0.8392, 0.17, 0.6614], ["O", 0.6608, 0.9728, 0.7175], ["O", 0.5552, 0.3594, 0.799], ["O", 0.1894, 0.4585, 0.8869], ["O", 0.5186, 0.68, 0.7121], ["Hf", 0.3147, 0.8395, 0.8208], ["O", 0.3298, 0.6668, 0.661], ["Hf", 0.4975, 0.2111, 0.9321], ["Hf", 0.1649, 0.0577, 0.8166], ["O", 0.1692, 0.3666, 0.6631], ["O", 0.3466, 0.7112, 0.9603], ["Hf", 0.5988, 0.9987, 0.8674], ["O", 0.6843, 0.2907, 0.7158], ["O", 0.6359, 0.6579, 0.8147], ["O", 0.4448, 0.4961, 0.8603], ["O", 0.9928, 0.8139, 0.901], ["O", 0.1717, 0.8299, 0.9615], ["O", 0.5022, 0.5017, 0.9641], ["Hf", 0.841, 0.0311, 0.6915], ["O", 0.8416, 0.6518, 0.6615], ["O", 0.6648, 0.3333, 0.6612], ["Hf", 0.6142, 0.3722, 0.752], ["O", 0.3031, 0.2677, 0.8297], ["O", 0.489, 0.0097, 0.9615], ["Hf", 0.4565, 0.4741, 0.8105], ["O", 0.2404, 0.4195, 0.7262], ["Hf", 0.679, 0.7201, 0.7443], ["Hf", 0.0015, 0.6546, 0.9289], ["Hf", 0.1905, 0.9108, 0.8823], ["Ge", 0.3406, 0.856, 0.9383], ["Hf", 0.5853, 0.9897, 0.7595], ["O", 0.2107, 0.6367, 0.8345], ["O", 0.3537, 0.1655, 0.6619], ["Hf", 0.8262, 0.4832, 0.6939], ["O", 0.5831, 0.8043, 0.77], ["O", 0.9813, 0.6743, 0.7143], ["Ge", 0.7798, 0.3656, 0.8752], ["O", 0.9831, 0.1372, 0.723], ["O", 0.6585, 0.8129, 0.9647], ["O", 0.9991, 0.5252, 0.9624], ["O", 0.9179, 0.4084, 0.8452], ["O", 0.3459, 0.011, 0.9164], ["O", 0.654, 0.3209, 0.9631], ["O", 0.3972, 0.2809, 0.8961], ["Hf", 0.0173, 0.999, 0.7487], ["O", 0.6728, 0.19, 0.8333], ["O", 0.4322, 0.2728, 0.7209], ["Hf", 0.4954, 0.1625, 0.6916], ["Hf", 0.0065, 0.8304, 0.6864], ["O", 0.4825, 0.4853, 0.6628], ["Hf", 0.4689, 0.8295, 0.6925], ["Hf", 0.9129, 0.0031, 0.8762], ["O", 0.1349, 0.0675, 0.8658], ["Hf", 0.7116, 0.8643, 0.8118], ["O", 0.9786, 0.4372, 0.7195], ["O", 0.8437, 0.8551, 0.773], ["O", 0.4959, 0.9988, 0.6617], ["O", 0.8257, 0.661, 0.9608], ["O", 0.0603, 0.1788, 0.9056], ["O", 0.6313, 0.6891, 0.9125], ["Ge", 0.5457, 0.1973, 0.8097], ["O", 0.8169, 0.4745, 0.7667], ["O", 0.836, 0.14, 0.864], ["O", 0.5371, 0.8991, 0.8242], ["O", 0.1446, 0.314, 0.9612], ["Ge", 0.6549, 0.5934, 0.9422], ["O", 0.2673, 0.7073, 0.7133], ["O", 0.655, 0.8568, 0.6626], ["Hf", 0.8905, 0.2123, 0.8208], ["O", 0.6732, 0.4321, 0.8572], ["O", 0.8161, 0.9902, 0.9171], ["O", 0.3843, 0.9295, 0.8631]]}, "structure_after_r2scan": {"lattice_angstrom": [[9.228, 5.328, 0.0], [-9.228, 5.328, 0.0], [0.0, 0.0, 43.892]], "sites_fractional": [["Si", 0.9992, 0.4981, 0.6238], ["Si", 0.1681, 0.8329, 0.6234], ["Si", 0.9966, 0.9975, 0.6239], ["Si", 0.1673, 0.3363, 0.6259], ["Si", 0.3329, 0.664, 0.6232], ["Si", 0.3361, 0.1649, 0.6254], ["Si", 0.497, 0.4957, 0.6253], ["Si", 0.6646, 0.8345, 0.6256], ["Si", 0.499, 0.9974, 0.6238], ["Si", 0.6647, 0.3308, 0.6236], ["Si", 0.8322, 0.6613, 0.6241], ["Si", 0.8341, 0.1665, 0.6247], ["C", 0.166, 0.6645, 0.6099], ["C", 0.334, 0.9991, 0.6096], ["C", 0.167, 0.1666, 0.6123], ["C", 0.3335, 0.4984, 0.61], ["C", 0.4988, 0.8315, 0.6099], ["C", 0.4994, 0.3323, 0.6099], ["C", 0.6655, 0.6657, 0.612], ["C", 0.8317, 0.9988, 0.61], ["C", 0.6662, 0.1647, 0.6103], ["C", 0.8324, 0.4967, 0.6097], ["C", 0.9985, 0.8312, 0.61], ["C", 0.0002, 0.3326, 0.6103], ["Si", 0.1664, 0.6661, 0.5669], ["Si", 0.3336, 0.0001, 0.5669], ["Si", 0.1669, 0.167, 0.5679], ["Si", 0.3333, 0.4994, 0.5671], ["Si", 0.4998, 0.833, 0.567], ["Si", 0.4996, 0.3331, 0.5671], ["Si", 0.6663, 0.6666, 0.5678], ["Si", 0.8327, 0.9996, 0.5671], ["Si", 0.6665, 0.1662, 0.5671], ["Si", 0.8331, 0.4992, 0.5668], ["Si", 0.9994, 0.8329, 0.567], ["Si", 0.0002, 0.3331, 0.5672], ["C", 0.1667, 0.5, 0.5528], ["C", 0.3333, 0.8333, 0.5528], ["C", 0.1667, 1.0, 0.5528], ["C", 0.3333, 0.3333, 0.5528], ["C", 0.5, 0.6667, 0.5528], ["C", 0.5, 0.1667, 0.5528], ["C", 0.6667, 0.5, 0.5528], ["C", 0.8333, 0.8333, 0.5528], ["C", 0.6667, 1.0, 0.5528], ["C", 0.8333, 0.3333, 0.5528], ["C", 0.0, 0.6667, 0.5528], ["C", 0.0, 0.1667, 0.5528], ["Si", 0.1667, 0.5, 0.5096], ["Si", 0.3333, 0.8333, 0.5096], ["Si", 0.1667, 1.0, 0.5096], ["Si", 0.3333, 0.3333, 0.5096], ["Si", 0.5, 0.6667, 0.5096], ["Si", 0.5, 0.1667, 0.5096], ["Si", 0.6667, 0.5, 0.5096], ["Si", 0.8333, 0.8333, 0.5096], ["Si", 0.6667, 1.0, 0.5096], ["Si", 0.8333, 0.3333, 0.5096], ["Si", 0.0, 0.6667, 0.5096], ["Si", 0.0, 0.1667, 0.5096], ["C", 0.1667, 0.6667, 0.4953], ["C", 0.3333, 0.0, 0.4953], ["C", 0.1667, 0.1667, 0.4953], ["C", 0.3333, 0.5, 0.4953], ["C", 0.5, 0.8333, 0.4953], ["C", 0.5, 0.3333, 0.4953], ["C", 0.6667, 0.6667, 0.4953], ["C", 0.8333, 0.0, 0.4953], ["C", 0.6667, 0.1667, 0.4953], ["C", 0.8333, 0.5, 0.4953], ["C", 0.0, 0.8333, 0.4953], ["C", 0.0, 0.3333, 0.4953], ["Si", 0.1667, 0.6667, 0.4522], ["Si", 0.3333, 0.0, 0.4522], ["Si", 0.1667, 0.1667, 0.4522], ["Si", 0.3333, 0.5, 0.4522], ["Si", 0.5, 0.8333, 0.4522], ["Si", 0.5, 0.3333, 0.4522], ["Si", 0.6667, 0.6667, 0.4522], ["Si", 0.8333, 0.0, 0.4522], ["Si", 0.6667, 0.1667, 0.4522], ["Si", 0.8333, 0.5, 0.4522], ["Si", 0.0, 0.8333, 0.4522], ["Si", 0.0, 0.3333, 0.4522], ["C", 1.0, 0.5, 0.438], ["C", 0.1667, 0.8333, 0.438], ["C", 0.0, 0.0, 0.438], ["C", 0.1667, 0.3333, 0.438], ["C", 0.3333, 0.6667, 0.438], ["C", 0.3333, 0.1667, 0.438], ["C", 0.5, 0.5, 0.438], ["C", 0.6667, 0.8333, 0.438], ["C", 0.5, 1.0, 0.438], ["C", 0.6667, 0.3333, 0.438], ["C", 0.8333, 0.6667, 0.438], ["C", 0.8333, 0.1667, 0.438], ["Si", 1.0, 0.5, 0.3949], ["Si", 0.1667, 0.8333, 0.3949], ["Si", 0.0, 0.0, 0.3949], ["Si", 0.1667, 0.3333, 0.3949], ["Si", 0.3333, 0.6667, 0.3949], ["Si", 0.3333, 0.1667, 0.3949], ["Si", 0.5, 0.5, 0.3949], ["Si", 0.6667, 0.8333, 0.3949], ["Si", 0.5, 1.0, 0.3949], ["Si", 0.6667, 0.3333, 0.3949], ["Si", 0.8333, 0.6667, 0.3949], ["Si", 0.8333, 0.1667, 0.3949], ["C", 0.1667, 0.6667, 0.3805], ["C", 0.3333, 0.0, 0.3805], ["C", 0.1667, 0.1667, 0.3805], ["C", 0.3333, 0.5, 0.3805], ["C", 0.5, 0.8333, 0.3805], ["C", 0.5, 0.3333, 0.3805], ["C", 0.6667, 0.6667, 0.3805], ["C", 0.8333, 0.0, 0.3805], ["C", 0.6667, 0.1667, 0.3805], ["C", 0.8333, 0.5, 0.3805], ["C", 0.0, 0.8333, 0.3805], ["C", 0.0, 0.3333, 0.3805], ["H", 0.1667, 0.6667, 0.3561], ["H", 0.3333, 0.0, 0.3561], ["H", 0.1667, 0.1667, 0.3561], ["H", 0.3333, 0.5, 0.3561], ["H", 0.5, 0.8333, 0.3561], ["H", 0.5, 0.3333, 0.3561], ["H", 0.6667, 0.6667, 0.3561], ["H", 0.8333, 0.0, 0.3561], ["H", 0.6667, 0.1667, 0.3561], ["H", 0.8333, 0.5, 0.3561], ["H", 0.0, 0.8333, 0.3561], ["H", 0.0, 0.3333, 0.3561], ["Si", 0.0008, 0.504, 0.9994], ["Si", 0.1687, 0.8342, 0.9996], ["Si", 0.0013, 0.0017, 1.0], ["Si", 0.1627, 0.3308, 0.9982], ["Si", 0.3349, 0.6749, 0.998], ["Si", 0.3354, 0.1704, 0.9996], ["Si", 0.4983, 0.4992, 0.0018], ["Si", 0.6665, 0.8348, 0.0023], ["Si", 0.5001, 0.0032, 0.0], ["Si", 0.6657, 0.3319, 0.0003], ["Si", 0.8321, 0.6653, 0.001], ["Si", 0.8365, 0.1682, 0.9991], ["C", 0.1681, 0.6687, 0.0142], ["C", 0.333, 0.0017, 0.014], ["C", 0.1678, 0.1681, 0.0141], ["C", 0.3306, 0.5022, 0.012], ["C", 0.5005, 0.8366, 0.0144], ["C", 0.5006, 0.3345, 0.0152], ["C", 0.667, 0.6669, 0.015], ["C", 0.8346, 0.0012, 0.0146], ["C", 0.6686, 0.1666, 0.0137], ["C", 0.8325, 0.5001, 0.0142], ["C", 0.0001, 0.833, 0.013], ["C", 0.0002, 0.3362, 0.0136], ["Si", 0.1673, 0.6668, 0.057], ["Si", 0.3331, 0.0001, 0.0571], ["Si", 0.1671, 0.1671, 0.057], ["Si", 0.3317, 0.5002, 0.0565], ["Si", 0.4995, 0.834, 0.0574], ["Si", 0.4999, 0.3331, 0.0576], ["Si", 0.667, 0.6663, 0.0579], ["Si", 0.8337, 0.0007, 0.0574], ["Si", 0.6672, 0.1663, 0.057], ["Si", 0.833, 0.4997, 0.0573], ["Si", 0.0002, 0.8332, 0.057], ["Si", 0.0001, 0.3339, 0.0568], ["C", 0.1667, 0.5, 0.0716], ["C", 0.3333, 0.8333, 0.0716], ["C", 0.1667, 1.0, 0.0716], ["C", 0.3333, 0.3333, 0.0716], ["C", 0.5, 0.6667, 0.0716], ["C", 0.5, 0.1667, 0.0716], ["C", 0.6667, 0.5, 0.0716], ["C", 0.8333, 0.8333, 0.0716], ["C", 0.6667, 1.0, 0.0716], ["C", 0.8333, 0.3333, 0.0716], ["C", 0.0, 0.6667, 0.0716], ["C", 0.0, 0.1667, 0.0716], ["Si", 0.1667, 0.5, 0.1147], ["Si", 0.3333, 0.8333, 0.1147], ["Si", 0.1667, 1.0, 0.1147], ["Si", 0.3333, 0.3333, 0.1147], ["Si", 0.5, 0.6667, 0.1147], ["Si", 0.5, 0.1667, 0.1147], ["Si", 0.6667, 0.5, 0.1147], ["Si", 0.8333, 0.8333, 0.1147], ["Si", 0.6667, 1.0, 0.1147], ["Si", 0.8333, 0.3333, 0.1147], ["Si", 0.0, 0.6667, 0.1147], ["Si", 0.0, 0.1667, 0.1147], ["C", 0.1667, 0.6667, 0.1291], ["C", 0.3333, 0.0, 0.1291], ["C", 0.1667, 0.1667, 0.1291], ["C", 0.3333, 0.5, 0.1291], ["C", 0.5, 0.8333, 0.1291], ["C", 0.5, 0.3333, 0.1291], ["C", 0.6667, 0.6667, 0.1291], ["C", 0.8333, 0.0, 0.1291], ["C", 0.6667, 0.1667, 0.1291], ["C", 0.8333, 0.5, 0.1291], ["C", 0.0, 0.8333, 0.1291], ["C", 0.0, 0.3333, 0.1291], ["Si", 0.1667, 0.6667, 0.1721], ["Si", 0.3333, 0.0, 0.1721], ["Si", 0.1667, 0.1667, 0.1721], ["Si", 0.3333, 0.5, 0.1721], ["Si", 0.5, 0.8333, 0.1721], ["Si", 0.5, 0.3333, 0.1721], ["Si", 0.6667, 0.6667, 0.1721], ["Si", 0.8333, 0.0, 0.1721], ["Si", 0.6667, 0.1667, 0.1721], ["Si", 0.8333, 0.5, 0.1721], ["Si", 0.0, 0.8333, 0.1721], ["Si", 0.0, 0.3333, 0.1721], ["C", 1.0, 0.5, 0.1863], ["C", 0.1667, 0.8333, 0.1863], ["C", 0.0, 0.0, 0.1863], ["C", 0.1667, 0.3333, 0.1863], ["C", 0.3333, 0.6667, 0.1863], ["C", 0.3333, 0.1667, 0.1863], ["C", 0.5, 0.5, 0.1863], ["C", 0.6667, 0.8333, 0.1863], ["C", 0.5, 1.0, 0.1863], ["C", 0.6667, 0.3333, 0.1863], ["C", 0.8333, 0.6667, 0.1863], ["C", 0.8333, 0.1667, 0.1863], ["Si", 1.0, 0.5, 0.2295], ["Si", 0.1667, 0.8333, 0.2295], ["Si", 0.0, 0.0, 0.2295], ["Si", 0.1667, 0.3333, 0.2295], ["Si", 0.3333, 0.6667, 0.2295], ["Si", 0.3333, 0.1667, 0.2295], ["Si", 0.5, 0.5, 0.2295], ["Si", 0.6667, 0.8333, 0.2295], ["Si", 0.5, 1.0, 0.2295], ["Si", 0.6667, 0.3333, 0.2295], ["Si", 0.8333, 0.6667, 0.2295], ["Si", 0.8333, 0.1667, 0.2295], ["C", 0.1667, 0.6667, 0.2438], ["C", 0.3333, 0.0, 0.2438], ["C", 0.1667, 0.1667, 0.2438], ["C", 0.3333, 0.5, 0.2438], ["C", 0.5, 0.8333, 0.2438], ["C", 0.5, 0.3333, 0.2438], ["C", 0.6667, 0.6667, 0.2438], ["C", 0.8333, 0.0, 0.2438], ["C", 0.6667, 0.1667, 0.2438], ["C", 0.8333, 0.5, 0.2438], ["C", 0.0, 0.8333, 0.2438], ["C", 0.0, 0.3333, 0.2438], ["H", 0.1667, 0.6667, 0.2682], ["H", 0.3333, 0.0, 0.2682], ["H", 0.1667, 0.1667, 0.2682], ["H", 0.3333, 0.5, 0.2682], ["H", 0.5, 0.8333, 0.2682], ["H", 0.5, 0.3333, 0.2682], ["H", 0.6667, 0.6667, 0.2682], ["H", 0.8333, 0.0, 0.2682], ["H", 0.6667, 0.1667, 0.2682], ["H", 0.8333, 0.5, 0.2682], ["H", 0.0, 0.8333, 0.2682], ["H", 0.0, 0.3333, 0.2682], ["O", 0.9983, 0.4976, 0.6621], ["O", 0.8488, 0.1624, 0.9616], ["Ge", 0.1762, 0.3497, 0.7643], ["O", 0.3792, 0.0596, 0.8165], ["Hf", 0.4515, 0.4551, 0.7062], ["O", 0.153, 0.9386, 0.776], ["Hf", 0.2284, 0.8352, 0.7439], ["O", 0.0013, 0.0064, 0.9627], ["O", 0.1962, 0.7372, 0.91], ["Ge", 0.6505, 0.8483, 0.9277], ["Ge", 0.987, 0.4873, 0.7578], ["Hf", 0.1595, 0.5035, 0.6915], ["O", 0.9483, 0.0043, 0.8274], ["O", 0.6766, 0.5252, 0.7147], ["O", 0.7135, 0.858, 0.8627], ["O", 0.4351, 0.9758, 0.7196], ["O", 0.3859, 0.8766, 0.7752], ["Ge", 0.553, 0.4318, 0.8808], ["O", 0.1388, 0.1746, 0.7757], ["O", 0.3541, 0.1821, 0.9628], ["O", 0.1512, 0.8546, 0.8364], ["O", 0.5183, 0.8779, 0.9116], ["O", 0.7756, 0.0595, 0.7894], ["O", 0.9051, 0.4951, 0.9011], ["Hf", 0.238, 0.2891, 0.873], ["O", 0.3068, 0.4763, 0.7881], ["O", 0.8542, 0.847, 0.7138], ["O", 0.0141, 0.3517, 0.7763], ["O", 0.978, 0.9811, 0.6616], ["O", 0.6373, 0.4482, 0.917], ["O", 0.6573, 0.1964, 0.8949], ["O", 0.1663, 0.8348, 0.6602], ["O", 0.1487, 0.9518, 0.7188], ["O", 0.5405, 0.5046, 0.7602], ["Ge", 0.9946, 0.1498, 0.9433], ["O", 0.5978, 0.1683, 0.7719], ["O", 0.1086, 0.3162, 0.837], ["Ge", 0.1195, 0.4739, 0.8559], ["O", 0.1248, 0.6533, 0.7687], ["O", 0.8404, 0.1647, 0.6618], ["O", 0.665, 0.9621, 0.7182], ["O", 0.5616, 0.3489, 0.7993], ["O", 0.1924, 0.4451, 0.8882], ["O", 0.5196, 0.6699, 0.7125], ["Hf", 0.3271, 0.8318, 0.8213], ["O", 0.3317, 0.6626, 0.661], ["Hf", 0.5013, 0.2035, 0.9329], ["Hf", 0.1729, 0.0486, 0.8165], ["O", 0.1707, 0.3607, 0.663], ["O", 0.3456, 0.7073, 0.9608], ["Hf", 0.6111, 0.9891, 0.8681], ["O", 0.688, 0.283, 0.7156], ["O", 0.6401, 0.6453, 0.8162], ["O", 0.4473, 0.4845, 0.8605], ["O", 0.9915, 0.8212, 0.8986], ["O", 0.1726, 0.8284, 0.9617], ["O", 0.5019, 0.5007, 0.9644], ["Hf", 0.8444, 0.0246, 0.6914], ["O", 0.8428, 0.6479, 0.6615], ["O", 0.6651, 0.3284, 0.6612], ["Hf", 0.6185, 0.3622, 0.7522], ["O", 0.3092, 0.2584, 0.8292], ["O", 0.4905, 0.0069, 0.9619], ["Hf", 0.4614, 0.4633, 0.8097], ["O", 0.2427, 0.4115, 0.7257], ["Hf", 0.6831, 0.7107, 0.7441], ["Hf", 0.0006, 0.6531, 0.9302], ["Hf", 0.2013, 0.9048, 0.8814], ["Ge", 0.3424, 0.851, 0.9388], ["Hf", 0.5969, 0.9805, 0.7605], ["O", 0.2208, 0.6298, 0.836], ["O", 0.3567, 0.1631, 0.6621], ["Hf", 0.8274, 0.4761, 0.6934], ["O", 0.591, 0.7943, 0.7711], ["O", 0.9795, 0.6649, 0.7137], ["Ge", 0.7871, 0.3588, 0.8763], ["O", 0.9846, 0.1274, 0.7235], ["O", 0.6596, 0.8129, 0.9655], ["O", 0.9996, 0.5253, 0.9627], ["O", 0.9268, 0.398, 0.8478], ["O", 0.3507, 0.004, 0.9166], ["O", 0.6562, 0.3208, 0.9636], ["O", 0.4029, 0.2677, 0.8956], ["Hf", 0.0212, 0.989, 0.7486], ["O", 0.6811, 0.1817, 0.8343], ["O", 0.4363, 0.2656, 0.7214], ["Hf", 0.4988, 0.1568, 0.6912], ["Hf", 0.0089, 0.8234, 0.6862], ["O", 0.4839, 0.4813, 0.6625], ["Hf", 0.4727, 0.8229, 0.6926], ["Hf", 0.9239, 0.9712, 0.8786], ["O", 0.1509, 0.0612, 0.866], ["Hf", 0.7223, 0.8512, 0.813], ["O", 0.9824, 0.431, 0.719], ["O", 0.8497, 0.8407, 0.7731], ["O", 0.4982, 0.9936, 0.6619], ["O", 0.8251, 0.6581, 0.9611], ["O", 0.0664, 0.1624, 0.9057], ["O", 0.6386, 0.6874, 0.9134], ["Ge", 0.556, 0.1893, 0.8102], ["O", 0.8221, 0.4696, 0.7659], ["O", 0.8412, 0.1216, 0.8638], ["O", 0.548, 0.8888, 0.8253], ["O", 0.143, 0.3081, 0.9611], ["Ge", 0.6538, 0.5844, 0.9423], ["O", 0.2719, 0.7012, 0.7136], ["O", 0.6569, 0.8511, 0.6629], ["Hf", 0.8978, 0.1998, 0.8227], ["O", 0.6796, 0.422, 0.8576], ["O", 0.8209, 0.9866, 0.9172], ["O", 0.3936, 0.9216, 0.8637]]}, "definitions": "The barrier for holes is the channel's valence edge less the insulator's, and that for electrons is the insulator's conduction edge less the channel's. By our own rule, the glass's valence edge passes over one filled level for every 20 anions, which in oxides usually puts it 0.2 to 0.7 eV under the highest, and with nitrogen can put it further. Its conduction edge passes over up to as many empty levels that are spread over fewer than ten atoms.", "run_times": ["r²SCAN and HSE06 on the channel's crystal (8 atoms): 8 s on 16 vCPUs (Intel Xeon).", "melt, quench and vibrations of the glass with PET-MAD, 6 runs (102 atoms): 838 to 933 s each on 4 vCPUs (Intel Xeon).", "r²SCAN relaxation of the glass in the DFT code, 6 runs (102 atoms): 213 to 309 s each on 16 vCPUs (AMD EPYC).", "levels of the glass in the DFT code, once with HSE06 and twice with dielectric-dependent PBE0, 6 runs (102 atoms): 456 to 827 s each on 16 vCPUs (AMD EPYC, Intel Xeon).", "melt and quench of the insulator on the channel with PET-MAD, 10 runs (279 atoms): 1,202 to 2,588 s each on 16 vCPUs (AMD EPYC, Intel Xeon).", "r²SCAN relaxation of the stack in the DFT code, 10 runs (375 atoms): 225 to 1,147 s each on 16 vCPUs (Intel Xeon)."]}